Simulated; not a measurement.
{"formula": "NiO", "space_group": "Fm-3m", "property": "relaxed structure and ground state", "method": {"name": "LDA", "program": "dft", "in_general": "The crystal is relaxed with density functional theory in a plane-wave PAW code, using LDA, the local density approximation, with spin. DFT starts from a learned potential's guess (PET-MAD or PET-OMat) where that lies near the starting structure, and from the starting structure too where the guess goes far. A few collinear magnetic orders are tried wherever a moment survives, and the relaxation keeps the starting symmetry unless such an order lowers it. All this is at 0 K, for perfectly ordered crystals, without zero-point energy, spin–orbit coupling, a Hubbard U or long-range dispersion forces.", "caveats": ["Its PAW files were made for PBE, and in tests two programs' LDA formation energies typically differed by 0.01 eV per atom, and by 0.02 in oxides."]}, "values": {"volume_Å3_per_atom": 8.37, "density_g_per_cm3": 7.41, "formation_energy_eV_per_atom": -0.78, "band_gap_eV": 0.42, "least_direct_gap_eV": 0.74, "magnetic_order": "antiferromagnetic", "net_spin_moment_μB_per_formula_unit": 0.0, "largest_atomic_spin_moment_μB": 1.14}, "structure": {"cell": {"a": 4.061}, "sites": [["Ni", "4a", 0, 0, 0], ["O", "4b", 0.5, 0.5, 0.5]], "relaxed_in": "LDA", "starting_structure": "a measured one from the Crystallography Open Database", "before_relaxation": {"space_group": "Fm-3m", "cell": {"a": 4.177}, "sites": [["Ni", "4a", 0, 0, 0], ["O", "4b", 0.5, 0.5, 0.5]]}}, "measured": ["Measured at an unlisted temperature: a = 4.177 Å (Malingowski et al., Inorganic Chemistry, 2012; COD 4329325). The relaxed volume is 8.1% smaller."], "notes_on_the_results": {"notes": ["Relaxed NiO: space group Fm-3m, 2 atoms in the primitive cell, 8.37 Å³ per atom, 7.41 g/cm³", "Neighbours: Ni has 6 O at 2.03 Å [NiO₆ octahedron]. O has 6 Ni at 2.03 Å. The shortest Ni–Ni distance is 2.87 Å.", "Formation energy: −0.780 eV per atom, from ferromagnetic fcc Ni (space group Fm-3m) and O₂ molecules.", "Magnetism: antiferromagnetic, with no net moment. Spins are opposed in half of the Ni–Ni pairs at 2.87 Å and in all at 4.06 Å. The spins form alternating (111) layers, 2.3 Å apart. The pairs that O bridges at over 140° are Ni–O–Ni at 4.06 Å (180°), all opposed. The moments within atomic spheres, whose radii are about 0.4 of each atom's shortest bond and so grow with it, are Ni ±1.14 μB.", "This is the lowest state found from six collinear starts. On the structure relaxed from parallel spins, rougher runs with fewer k-points give the states these energies in meV per Ni, by the share of Ni–Ni pairs that are opposed: this order (half at 2.86 Å and all at 4.04 Å), −136; no moments, 0. With each relaxed and with the full k-points, this state lies 147 meV per Ni below the state without moments. In the list, the state at 0 is a metal.", "This order strains the crystal by up to 0.9%, which is averaged out in the structure above.", "Band gap (LDA): 0.42 eV, indirect. The least direct gap is 0.74 eV. That is in the zone of the magnetic cell, which is twice as large as the crystal's primitive cell and folds its bands."]}, "run_times": {"this_calculation": ["LDA single point, 10 runs: from 1 s (2 atoms, 10×10×10 k-mesh, light settings) to 10 s (4 atoms, 1,323 k-points, spin-polarised) on 4 vCPUs (Intel Xeon), summing to 28 s.", "LDA relaxation, 7 runs: from 5 s (2 atoms, 23×23×23 k-mesh, 4 steps) to 63 s (2 atoms, 17×17×17 k-mesh, spin-polarised, 6 steps) on 4 vCPUs, summing to 2.2 min.", "LDA single point with band energies, 3 runs (4 atoms, 1,323 k-points, spin-polarised): from 4 s (bands at 23 k-points) to 16 s (bands at 22 k-points) on 4 vCPUs (Intel Xeon), summing to 30 s.", "Together these used 13 vCPU-minutes."]}}